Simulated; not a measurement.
{"formula": "CrS2", "space_group": "Fd-3m", "property": "band gap", "method": {"name": "HSE06, without phonons or spin–orbit coupling", "program": "dft", "known_error": "In our tests HSE06 left no gap in two magnets that are measured to have one of about 1 eV or more."}, "notes": ["The calculation keeps the crystal's symmetry, so it could miss a gap that needs orbitals or charges to order, or atoms to pair.", "The remaining notes are on the crystal's structure and ground state.", "Without a U, r²SCAN can turn an insulating sulfide or selenide with moments into a metal, as r²SCAN did GaV₄S₈ in our tests, though most such metals had no gap in HSE06 either.", "r²SCAN can give a metal moments that are too large, or that the real one lacks, and can choose the wrong order."], "caution": "The crystal's structure or ground state is in some doubt; see the notes after the results.", "values": {"band_gap_eV": 0.0}, "structure": {"origin_choice": 2, "cell": {"a": 9.56}, "sites": [["Cr", "16c", 0, 0, 0], ["S", "32e", 0.2466, 0.2466, 0.2466]], "relaxed_in": "r²SCAN", "starting_structure": "a calculated one from the Materials Project"}, "ground_state": {"method": "r²SCAN", "program": "dft", "energy_above_hull_meV_per_atom": 155, "band_gap_eV": 0.0, "magnetic_order": "ferromagnetic"}, "notes_on_the_results": {"notes": ["Neither spin has a gap at the Fermi level in HSE06.", "The remaining notes are on the crystal's structure and ground state.", "The crystal's relaxation began in space group R-3m with 12 atoms in the primitive cell, and ended within 0.03 Å of the higher symmetry of space group Fd-3m.", "The search of magnetic orders also led to another form, with space group F-43m and 18.20 Å³ per atom, which is 8 meV per atom lower.", "Another structure of this formula, one from the Materials Project in space group P-3m1, lies 24 meV per atom below the crystal."]}, "run_times": {"this_property": ["HSE06 single point with band energies, 2 runs (12 atoms, 4×4×4 k-mesh, bands at 2 k-points, spin-polarised): 32 to 39 s each on 16 vCPUs (AMD EPYC).", "PBEsol+U single point, 6 runs (12 atoms, 16 k-points, spin-polarised): 5 to 7 s each on 4 vCPUs (AMD EPYC), summing to 37 s.", "PBEsol+U search for the lowest filling of the orbitals (12 atoms, 16 k-points, spin-polarised, light settings): 4 s on 4 vCPUs (AMD EPYC).", "Together these used 22 vCPU-minutes."]}}